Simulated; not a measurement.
{"formula": "ZnSnO3", "space_group": "R-3", "property": "core-level shift in X-ray photoemission", "of": {"line": "O 1s", "reference": "IrO₂, in space group 136"}, "method": {"name": "r²SCAN without spin–orbit coupling, with a core electron taken out of one atom in a supercell of 80 atoms, and the valence electrons relaxed (ΔSCF). Our own script subtracts the reference crystal's result", "program": "VASP 6.6.1, with our DFT code and pydefect 0.10.1 for a charged supercell's images", "known_error": "In our tests on 16 lines of oxides with a gap, 11 shifts were 0.4 to 1.5 eV above the measured ones, by 1.1 on average, and the others, which were Ti's and those of the narrow-gap Bi₂O₂Se, were up to 0.8 below them."}, "notes": ["The hole leaves the supercell charged. The screening part includes a correction of +0.50 eV for its periodic images, with the electrons' permittivity of 4.1 to 4.4 that our DFT code gives in r²SCAN.", "Counted from the valence band's top, as the known error's measurements of such crystals are too, a shift tells as much of that top as of the atom's charge. Counted from the Fermi level, as most spectra are, the line would lie higher by up to that top's real distance from the conduction band. The top is r²SCAN's, whose error differs between kinds of state, so a small shift between two crystals with unlike tops may be the functional's.", "A positive shift is a higher binding energy than the reference's. The initial-state part is from the level's depth in the ground state, and the screening part is positive where the hole is screened less well than in the reference. Satellites, vibrations and surfaces are left out.", "The level's depth is from the crystal's own cell, and the screening part from two runs of the supercell with the same settings, with the hole and without. There the hole's atom is a species of its own, and the others may have softer PAW files.", "The reference was calculated at its measured structure.", "The remaining notes are on the crystal's structure and ground state.", "A real form can lie above another if it is made at high pressure or temperature. DFT can also misrank two forms, as r²SCAN puts rutile above anatase, and hcp Co above bcc.", "The gap of an oxide of Zn, Cd, In or tetravalent Sn in r²SCAN is often half the real one."], "caution": "The crystal's structure or ground state is in some doubt; see the notes after the results.", "structure": {"cell": {"a": 5.3, "c": 14.058}, "sites": [["Zn", "6c", 0, 0, 0.1351], ["Sn", "6c", 0, 0, 0.3503], ["O", "18f", 0.0074, 0.3061, 0.2519]], "relaxed_in": "r²SCAN", "starting_structure": "a calculated one from the Materials Project"}, "values": {"binding_energy_from_the_valence_band_top_eV": 528.26, "binding_energy_shift_eV": -1.74, "initial_state_part_eV": -3.23, "screening_part_eV": 1.48, "counted_from": "the valence band's top", "reference_counted_from": "the Fermi level"}, "ground_state": {"method": "r²SCAN", "program": "our DFT code", "energy_above_hull_meV_per_atom": 55, "magnetic_order": "none"}, "notes_on_the_results": {"notes": ["The remaining notes are on the crystal's structure and ground state.", "Another structure of this formula, one from the Materials Project in space group R3c, lies 23 meV per atom below the crystal."]}, "run_times": {"this_property": ["Our DFT code, r²SCAN DFPT permittivity and Born charges with their ground state (10 atoms, 196 k-points, further k-points of its own for the field's response): 27 s on 16 vCPUs (AMD EPYC).", "pydefect, image-charge correction: 2 s on 4 vCPUs (Intel Xeon).", "Its runs, timed or not, include those on its reference."]}}